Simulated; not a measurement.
{"formula": "MgZn4Se5", "space_group": "P3m1", "property": "lattice thermal conductivity", "of": {"temperature_K": 600}, "method": {"name": "the phonons' Boltzmann equation with three-phonon, four-phonon and isotope scattering, and wave-like tunnelling between branches, on forces from r²SCAN", "program": "The DFT code, phono3py 4.13 and FourPhonon 1.3, with our own scripts for the force constants", "known_error": "In our tests near 300 K, some in PBEsol, crystals that were too anharmonic for this method or had imaginary modes came out at 0.3 to 4 times the measured value."}, "notes": ["Mg and Zn are ordered here on sites with like surroundings, over which a real sample may mix them at random. The conductivity is the ordered model's. Scattering by disorder is left out, so the disordered alloy's may be several times lower, above all where it mixes unlike masses.", "This cell is nearly made up of copies of a smaller one, whose branches it folds together, so tunnelling's share isn't settled. In our test, on structures that a learned potential relaxed and with its forces, practically pure MgO, Si and AlN in cells of 16 to 64 atoms got 11 to 25% less conductivity than in their own cells, and up to 22% of it counted as tunnelling, against under 1%.", "An element's sites are numbered in the order in which the structure lists them.", "Wavevectors q are in the reciprocal axes of the conventional cell.", "The remaining notes are on the crystal's structure and ground state.", "The gap in r²SCAN is typically 20 to 30% too narrow, by our tests."], "caution": "Some of these results are doubtful; see the notes after them.", "values": {"conductivity_W_per_m_K": null}, "structure": {"cell": {"a": 4.038, "c": 33.209}, "sites": [["Mg", "1a", 0, 0, 0], ["Mg", "1a", 0, 0, 0.2048], ["Zn", "1a", 0, 0, 0.4056], ["Zn", "1a", 0, 0, 0.6024], ["Zn", "1a", 0, 0, 0.7991], ["Zn", "1b", "1/3", "2/3", 0.1023], ["Zn", "1b", "1/3", "2/3", 0.3072], ["Zn", "1b", "1/3", "2/3", 0.504], ["Zn", "1b", "1/3", "2/3", 0.7008], ["Zn", "1b", "1/3", "2/3", 0.8974], ["Se", "1a", 0, 0, 0.1271], ["Se", "1a", 0, 0, 0.3315], ["Se", "1a", 0, 0, 0.5283], ["Se", "1a", 0, 0, 0.7251], ["Se", "1a", 0, 0, 0.9222], ["Se", "1b", "1/3", "2/3", 0.0285], ["Se", "1b", "1/3", "2/3", 0.2334], ["Se", "1b", "1/3", "2/3", 0.4299], ["Se", "1b", "1/3", "2/3", 0.6267], ["Se", "1b", "1/3", "2/3", 0.8234]], "relaxed_in": "r²SCAN", "starting_structure": "a calculated one from the Alexandria database"}, "ground_state": {"method": "r²SCAN", "program": "dft", "energy_above_hull_meV_per_atom": 14, "magnetic_order": "none"}, "notes_on_the_results": {"notes": ["The conductivity isn't settled, since in displacements as large as thermal motion's at 600 K the cubic forces are 30.6% of the harmonic ones, and we trust force constants of the lattice at rest only up to 30%. Its phonons' widths are on average 2.4% of their frequencies. The fitted force constants give no imaginary phonon.", "The solution itself came to 5.34 W/(m K), as a mean over directions. That and the figures below may be far off, and count as no values. In our tests, crystals that were too anharmonic mostly came out at 0.4 to 0.9 times their measured conductivities, but CuI at 4 times. The force constants were fitted to the forces in 70 randomly displaced supercells, with Born charges found by perturbation theory with r²SCAN.", "By direction, the solution came to 5.89 W/(m K) in the plane of a and b, and 4.22 along c.", "The heat capacity is 1.74 MJ/(m³ K). In displacements as large as classical thermal motion's, the cubic forces are 31% of the harmonic ones. The strongest bonds set that figure, which says little of a loosely held atom. Over all the modes, most of which carry little heat, the phonons' widths are on average 2.4% of their frequencies, and would be 1.0% without four-phonon scattering. Four-phonon collisions make 25% of the scattering of those that carry the heat.", "Half of the heat is carried by phonons below 47 cm⁻¹, and nine tenths below 96, in a spectrum that reaches 340 and whose widest gap runs from 245 to 287. Half is carried by free paths of over 43 nm, in modes that hold 1.4% of the heat capacity. Half is carried by phonons that are faster than 2.1 km/s, and half by those that live longer than 20 ps. These medians follow whichever modes still carry the heat, so more scattering can raise them.", "By frequency, in steps of 20 cm⁻¹ from zero, the shares of the heat are 11, 29, 25, 18, 8, 4 and 2%, with 4% above 140. By branch, counted from the lowest at each wavevector, the first 6 carry 13, 11, 6, 7, 6 and 3%, and the other 54 together 53%.", "These are the 8 modes with the largest shares of the heat on this mesh of 363 wavevectors, each with its number of equivalent wavevectors, its frequency, speed and lifetime, and their joint share: branch 7 at q = (1/11, 0, 0), ×6, 39 cm⁻¹, 4.3 km/s, 34 ps, 4.2%; branch 1 at q = (1/11, 0, 1/3), ×6, 21 cm⁻¹, 2.2 km/s, 94 ps, 2.8%; branch 8 at q = (0, 1/11, 1/3), ×6, 41 cm⁻¹, 4.1 km/s, 28 ps, 2.8%; branch 1 at q = (1/11, 0, 0), ×6, 19 cm⁻¹, 2.1 km/s, 82 ps, 2.6%; branch 1 at q = (0, 1/11, 1/3), ×6, 20 cm⁻¹, 2.2 km/s, 85 ps, 2.5%; branch 8 at q = (1/11, 0, 1/3), ×6, 41 cm⁻¹, 4.0 km/s, 24 ps, 2.2%; branch 5 at q = (0, 0, 1/3), ×2, 16 cm⁻¹, 4.9 km/s, 140 ps, 2.1%; branch 2 at q = (1/11, 0, 0), ×6, 19 cm⁻¹, 2.1 km/s, 70 ps, 2.1%. The modes nearest Γ also stand for the longer waves that the mesh misses, so their shares, and those of the lowest frequencies, depend on the mesh. The four-phonon rates are sampled at random, so the lifetime and share of a mode that is scattered mostly that way can be far off.", "It would be 40% higher without four-phonon scattering, 2% higher with one isotope of each element, and 2% lower by relaxation times, which treat every collision as resisting the flow. Tunnelling between modes gives 5% of it, or 0.27 W/(m K), which is left out of the shares of the heat above. Our own correction for the longest sound waves, which phono3py's mesh samples poorly, gives 8% of the conductivity. In grains of 100 nm, whose walls scatter every phonon, it is 3.46 W/(m K), or 65% as much. That includes 0.27 W/(m K) of tunnelling, which was calculated again with the walls' scattering added to the modes' widths. Of the heat in those grains, tunnelling aside, half is carried below 61 cm⁻¹ and nine tenths below 112, and the lowest three branches carry 22%. With tunnelling, the conductivity within such a grain is 3.97 W/(m K) along a, 3.97 along b and 2.43 along c. Tunnelling isn't calculated again for the mean values without four-phonon scattering and with one isotope of each element, but is held at 0.27 W/(m K).", "By the fitted force constants, the lowest optical mode at Γ is 20 cm⁻¹, moving the atoms mostly perpendicular to c, with 57% of its kinetic energy on Se (12% on Se2 and 10% on Se5) and 41% on Zn; and the lowest mode of the waves that double the cell, at A, is 9 cm⁻¹, moving the atoms mostly perpendicular to c, with 55% of its kinetic energy on Se and 44% on Zn. Under 40 cm⁻¹ the fit can be off by tens of cm⁻¹, and can hide a weak instability. A mode can be low because its atoms are heavy, so these shares needn't show which atom is held most loosely.", "In its harmonic spectrum, by frozen waves, a mode at Γ or on the zone's boundary is too soft, beside the calculation's noise, to be sure of its frequency or that it's real."]}, "run_times": {"this_property": ["Drawing of randomly displaced supercells: 3 s on 4 vCPUs (AMD EPYC).", "r²SCAN single point, 72 runs: from 42 s (80 atoms, 4 k-points) to 8.2 min (80 atoms, 8 k-points) on 4 vCPUs, summing to 2.4 h.", "r²SCAN single point, 2 runs (100 atoms, 12 k-points): 52 to 72 s each on 16 vCPUs.", "r²SCAN DFPT permittivity and Born charges with their ground state (20 atoms, 49 k-points, further k-points of its own for the field's response): 2.5 min on 16 vCPUs (AMD EPYC).", "phono3py and FourPhonon, phonon Boltzmann transport with three-phonon scattering and randomly sampled four-phonon processes, after a fit of force constants to given forces (20 atoms, 363 three-phonon q-points): 5.6 min on 16 vCPUs (AMD EPYC).", "Together these used 12 vCPU-hours."]}}